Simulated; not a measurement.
{"formula": "TiH2", "space_group": "Fm-3m", "property": "relaxed structure and ground state", "method": {"name": "r²SCAN", "program": "VASP 6.6.1", "in_general": "The crystal is relaxed with density functional theory in VASP, a plane-wave PAW code, using r²SCAN, a meta-GGA functional, with spin. DFT starts from a learned potential's guess (PET-MAD or PET-OMat) where that lies near the starting structure, and from the starting structure too where the guess goes far. A few collinear magnetic orders are tried wherever a moment survives, and the relaxation keeps the starting symmetry unless such an order lowers it. All this is at 0 K, for perfectly ordered crystals, without zero-point energy, spin–orbit coupling, a Hubbard U or long-range dispersion forces. VASP gives the energies, forces and stresses, and our own optimiser moves the atoms and the cell, with the stress corrected for the finite cutoff."}, "caution": "Some of these results are doubtful; see the notes after them.", "structure": {"cell": {"a": 4.404}, "sites": [["Ti", "4a", 0, 0, 0], ["H", "8c", 0.25, 0.25, 0.25]], "relaxed_in": "r²SCAN", "starting_structure": "a calculated one from the Materials Project", "before_relaxation": {"space_group": "Fm-3m", "cell": {"a": 4.409}, "sites": [["Ti", "4a", 0, 0, 0], ["H", "8c", 0.25, 0.25, 0.25]]}}, "values": {"volume_Å3_per_atom": 7.12, "density_g_per_cm3": 3.88, "formation_energy_eV_per_atom": -0.543, "cohesive_energy_eV_per_atom": 3.65, "band_gap_eV": 0.0, "magnetic_order": "ferromagnetic", "net_spin_moment_μB_per_formula_unit": 0.25, "largest_atomic_spin_moment_μB": 0.15}, "measured": ["Measured at an unlisted temperature, in space group I4/mmm: a = 3.193 Å and c = 4.267 Å (Yakel, Acta Crystallographica 11, 46, 1958; COD 2310984). That crystal had deuterium in place of hydrogen. The relaxed volume is 1.8% smaller. The relaxed crystal is more symmetric than the measured one: its cell's shape differs by strains of up to 3.8%."], "notes_on_the_results": {"notes": ["Relaxed TiH₂: space group Fm-3m, 3 atoms in the primitive cell, 7.12 Å³ per atom, 3.88 g/cm³", "Neighbours: Ti has 8 H at 1.91 Å and 12 Ti at 3.11 Å [TiH₈ cube]. H has 4 Ti at 1.91 Å.", "Formation energy: −0.543 eV per atom, from ω-Ti (space group P6/mmm, lower in r²SCAN than its usual form) and H₂ molecules.", "Cohesive energy: 3.65 eV per atom, from free atoms. The elements' own are Ti 4.67, H 2.33.", "Magnetism: undecided, since the lowest states are too close to rank with confidence. The results here are for one of them, which is ferromagnetic, with a net moment of 0.25 μB per formula unit (μ₀M = 0.134 T). The moments within atomic spheres, whose radii are about 0.4 of each atom's shortest bond and so grow with it, are Ti 0.15 μB. DFT often gives a metal weak moments that the real one lacks, so these may not be real.", "This is the lowest state found from four collinear starts. On the structure relaxed from parallel spins, rougher runs with fewer k-points give the states these energies in meV per Ti: parallel, 0; no moments, +4.9. With each relaxed and with the full k-points, the best other state lies 2.3 meV per Ti higher.", "Band gap (r²SCAN): none, so it is a metal. The density of states at the Fermi level, averaged over about 0.1 eV, is 0.48 per eV per atom. Its spin polarisation is 12%, in favour of the majority spin."]}, "run_times": {"this_calculation": ["The learned potential PET-MAD, first guess at the structure, which DFT may not use (3 atoms): 11 s on 4 vCPUs (AMD EPYC).", "VASP, r²SCAN single point, 5 runs (light settings): from 11 s (3 atoms, 10×10×10 k-mesh) to 48 s (6 atoms, 500 k-points, spin-polarised) on 4 vCPUs (Intel Xeon), summing to 2.3 min.", "The learned potential PET-OMat, finite-difference Hessian to precondition DFT's relaxation, 3 runs (3 atoms): 7 to 9 s each on 4 vCPUs (AMD EPYC), summing to 24 s.", "VASP, r²SCAN relaxation, 3 runs (3 atoms): from 40 s (17×17×17 k-mesh, 2 steps) to 80 s (17×17×17 k-mesh, spin-polarised, 2 steps) on 4 vCPUs (Intel Xeon), summing to 3.0 min.", "VASP, r²SCAN single point with band energies (3 atoms, 17×17×17 k-mesh, bands at 177 k-points, spin-polarised): 75 s on 4 vCPUs (Intel Xeon).", "Together these used 29 vCPU-minutes."]}}